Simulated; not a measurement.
{"formula": "LiTi3O6", "space_group": "Cm", "property": "refractive index and optical absorption", "method": {"name": "r²SCAN+U by independent particles, moved to HSE06's gap, without excitons, local fields, phonons or spin–orbit coupling", "program": "dft", "known_error": "We have no test on magnets, and in our tests on 54 other crystals with direct gaps over 1.2 eV, it missed the refractive index measured below the gap by 3% on average."}, "notes": ["HSE06 can hold up moments and open a false gap in a compound that is really a metal, as many with one d electron or a mixed valence are.", "The onsets share the error of HSE06's gap. In our tests on seven magnetic oxides of Ti or V, HSE06's gap was 0.9 to 2.2 eV wider than the measured one.", "The remaining notes are on the crystal's structure and ground state.", "r²SCAN+U can choose the wrong magnetic order, or give one to a crystal that really has none.", "A U can give moments to a compound with one d electron that really has none, as it does the metal SrVO₃, and VO₂, whose ions really pair."], "caution": "Some of these results are doubtful; see the notes after them.", "values": {"refractive_index_at_long_wavelengths": 2.33, "electronic_permittivity": 5.42, "refractive_index_at_589_nm": 2.39, "refractive_index_at_589_nm_by_polarisation": {"at 23° from a": 2.14, "at 20° from c": 2.42, "along b": 2.59}, "birefringence_at_long_wavelengths": 0.342, "birefringence_at_589_nm": 0.445, "abbe_number": null, "onset_of_direct_absorption_at_1_per_μm_eV": 1.55, "onset_above_band_gap_eV": 0.27, "onset_of_direct_absorption_at_10_per_μm_eV": 1.84, "direct_absorption_at_589_nm_per_μm": 5.9, "efficiency_of_an_ideal_solar_cell_0.5_μm_thick_by_direct_absorption_percent": 24.4}, "structure": {"cell": {"a": 14.158, "b": 2.976, "c": 4.959, "beta": 92.81}, "sites": [["Li", "2a", 0, 0, 0], ["Ti", "2a", 0.1338, 0, 0.4153], ["Ti", "2a", 0.4355, 0, 0.469], ["Ti", "2a", 0.7815, 0, 0.9394], ["O", "2a", 0.011, 0, 0.6306], ["O", "2a", 0.2154, 0, 0.1379], ["O", "2a", 0.3552, 0, 0.748], ["O", "2a", 0.5552, 0, 0.2321], ["O", "2a", 0.6858, 0, 0.6237], ["O", "2a", 0.8866, 0, 0.2379]], "relaxed_in": "r²SCAN+U (U = 1.4 eV on Ti)", "starting_structure": "a calculated one from the Materials Project"}, "ground_state": {"method": "r²SCAN+U", "program": "dft", "energy_above_hull_meV_per_atom": 5, "magnetic_order": "antiferromagnetic"}, "notes_on_the_results": {"notes": ["Every transition is moved up by 0.76 eV, which makes the least direct gap 1.52 eV, as in HSE06. The band gap in HSE06 is 1.28 eV, and without phonons nothing is absorbed between the two.", "The transition across r²SCAN+U's least direct gap is forbidden or nearly so: its Kane energy 2|p|²/m is under 0.01 eV. No transition at that point up to 3.0 eV higher has a mean Kane energy of 1 eV.", "The polarisations' onsets lie close together: their spread, from where one reaches 1 per μm to where all do, is 0.05 eV.", "Up to 9 eV, the mean ε₂, smoothed by 0.1 eV, has peaks of 1.9 at 1.8 eV, 0.67 at 3.6 eV, 7.2 at 5.7 eV and 7.4 at 8.4 eV.", "Light of 589 nm lies above the direct gap, so the index there is the real part of a complex one, which we haven't tested and which can change fast with the wavelength. The mean index rises by 0.0401 from 656 to 486 nm, for an Abbe number of 34.4, which doesn't count, since the crystal absorbs at or near those wavelengths.", "Sunlight (AM1.5G) offers 36.3 mA/cm² above the band gap of 1.28 eV, of which a film 500 nm thick on a mirror, with no reflection at its front, absorbs 27.2 by direct transitions. With only the radiative loss of a perfect absorber with that gap, a film's efficiency would be 24.4%. That is as uncertain as the absorption near the edge.", "The shift exceeds the gap that it corrects, so the strength of the absorption near the edge is uncertain. Where that absorption is strong, the index is uncertain too, even at long wavelengths. In a magnet one shift for all transitions is crude, and those within an ion's own shell, which colour many such crystals, are missing.", "The remaining notes are on the crystal's structure and ground state.", "Against the structure on which the magnetic orders were first compared, the lowest one's relaxation shifts atoms by up to 0.06 Å."]}, "run_times": {"this_property": ["HSE06 single point with band energies (20 atoms, 48 k-points, bands at 5 k-points, spin-polarised): 3.4 min on 16 vCPUs (Intel Xeon).", "r²SCAN+U single point with independent-particle optics (20 atoms, 245 k-points, 156 bands, k·p interpolation between the k-points, spin-polarised): 3.5 min on 16 vCPUs (AMD EPYC).", "r²SCAN+U single point with independent-particle optics (20 atoms, 245 k-points, 1 k-point for the optics, 55 empty bands, spin-polarised): 9.1 min on 32 vCPUs (Intel Xeon).", "Together these used 6.7 vCPU-hours."]}}